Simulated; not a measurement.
{"formula": "GaAs", "space_group": "F-43m", "property": "the optical frequencies, with the atoms that move in each", "method": {"name": "lattice dynamics at Γ, starting from the crystal as relaxed in PBE+D3", "program": "our DFT code", "run_in": "PBE+D3", "as_run": ["Our DFT code calculated the vibrations at Γ by perturbation theory in PBE+D3, for the relaxed crystal."], "in_general": "The harmonic frequencies at the zone centre of the primitive cell are calculated in the ground state's own method and magnetic order, for a metal or an insulator. They leave out the longitudinal shift, anharmonicity and the rest of the zone, so they can't show that a crystal is stable. Against 15 or more crystals' measurements, r²SCAN's and HSE06's highest frequency was typically 2 or 3% off, more if soft. Our DFT code gives the force constants, or VASP the forces on displaced atoms, from which our own scripts take them. The scripts impose the crystal's symmetry and the acoustic sum rule, and find the modes."}, "notes": ["Our DFT code calculated the vibrations at Γ by perturbation theory in PBE+D3, for the relaxed crystal."], "structure": {"cell": {"a": 5.675}, "sites": [["Ga", "4a", 0, 0, 0], ["As", "4c", 0.25, 0.25, 0.25]], "relaxed_in": "PBE+D3", "starting_structure": "a measured one from the Crystallography Open Database"}, "values": {"lowest_optical_vibration_at_Γ_in_cm⁻¹": 264, "highest_vibration_at_Γ_without_the_longitudinal_shift_in_cm⁻¹": 264}, "notes_on_the_results": {"notes": ["Optical vibrations at Γ in cm⁻¹: 264 (×3). Its kinetic energy is 52% Ga and 48% As. In a polar crystal these are the transverse frequencies.", "Each element's frequency in cm⁻¹, if one of its atoms moved in every primitive cell, all in step, with the other atoms held, as a root mean square over sites and directions: Ga 190 and As 183. The root mean square of all the frequencies at Γ, with the three acoustic ones as zero, is 186 cm⁻¹."]}, "run_times": {"this_calculation": ["Our DFT code, PBE+D3 DFPT Γ-point phonons with their ground state (2 atoms, 9×9×9 k-mesh): 4 s on 4 vCPUs (Intel Xeon)."]}}